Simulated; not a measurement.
{"formula": "YMoC2", "space_group": "Pnma", "property": "dilute substitutional solute", "of": {"solute": "La"}, "method": {"name": "r²SCAN supercell, relaxed in a fixed cell and corrected for its strain", "program": "dft", "known_error": "In pure non-magnetic metals, plain r²SCAN missed 22 measured heats of solution by 0.13 eV on average and up to 0.5, 32 changes of volume by 0.6 Å³ and up to 3.8, with transition metals' the worst, and 18 bindings with a vacancy by 0.07 eV and up to 0.2, and all three heats at saturation were 0.3 to 0.7 eV too high; no compound was checked."}, "notes": ["One atom of La took the place of one of Y or Mo or C in a supercell of 96 atoms that repeats every 11.4 Å, and the atoms were relaxed in the fixed cell. Each of four unlike sites was calculated.", "An element's sites are numbered in the order in which the structure lists them."], "caution": "Some of these results are doubtful; see the notes after them.", "values": {"replaces": "Y", "heat_of_solution_from_its_element_eV": -0.04, "chemical_potential_of_the_replaced_atom_for_that_heat_from_its_element_eV": -1.24, "heat_of_solution_at_saturation_eV": 1.07, "change_of_volume_Å3_per_solute_atom": 6.0}, "structure": {"cell": {"a": 5.704, "b": 3.394, "c": 10.758}, "sites": [["Y", "4c", 0.0873, 0.25, 0.1378], ["Mo", "4c", 0.4011, 0.25, 0.8897], ["C", "4c", 0.1573, 0.25, 0.7526], ["C", "4c", 0.221, 0.25, 0.4821]], "relaxed_in": "r²SCAN", "starting_structure": "a calculated one from the Materials Project"}, "ground_state": {"method": "r²SCAN", "program": "dft", "energy_above_hull_meV_per_atom": 29, "magnetic_order": "none"}, "notes_on_the_results": {"notes": ["Its heat of solution on Y is −0.04 eV, counted from double hcp La (space group P6_3/mmc), so dissolving it gives off heat. By these energies the host lies above a mixture of other phases, and so can't grow in equilibrium. The conditions that those would set stand in for its growth, and of them the one that favours the solute most is taken, with a chemical potential, counted from the element at 0 K, of −1.24 eV for Y, in equilibrium with elemental C, solid Y₂Mo₂C₃ (structure by analogy) and solid MoC from the Materials Project. The heat would be 2.97 eV on Mo, 5.31 eV on C1 and 6.03 eV on C2, in the growth that favours each. At saturation the heat on Y is 1.07 eV, with chemical potentials, counted from the elements at 0 K, of −1.10 eV for La and −1.24 eV for Y, in equilibrium with elemental C, solid Y₂Mo₂C₃ (structure by analogy), solid LaC₄ from our own calculations and solid MoC from the Materials Project. That heat depends on how stable solid Y₂Mo₂C₃ and solid LaC₄ really are, for which only a predicted structure was used. The higher the heat at saturation, the less dissolves. The host lies 29 meV per atom above its competing phases of other formulas, and is taken as level with them for the chemical potentials, which is a convention: setting them by the host and some of those phases could move a heat by many times that much.", "With the La on Y, relaxing moves the nearest atoms: 7 C by 0.06 Å outwards on average. The La ends 0.02 Å off the site, and as nearest neighbours has 7 C at 2.52 to 2.70 Å. By the cell's stress and the host's bulk modulus, each atom of La would swell the crystal by 6.0 Å³, or 46% of a mean atom's volume. For the fixed cell's strain, 0.01 eV has been taken off its energy there. This state has no moments, and no run started with one on the solute.", "On Mo the La would change the volume by +19.7 Å³, and has 5 C at 2.36 to 2.44 Å. On C1 it would change the volume by +19.6 Å³, and has 2 Mo at 2.58 Å, 4 Y at 2.67 to 3.03 Å and 5 C at 2.73 to 2.87 Å. On C2 it would change the volume by +23.2 Å³, and has 3 Mo at 2.56 to 2.79 Å, 3 Y at 2.76 to 2.99 Å and 5 C at 2.77 to 3.07 Å.", "No site between the atoms was calculated. Each cell was relaxed again after the La had been pushed 0.3 Å off its place, so that no symmetry could hold it. That lowered the cell's energy by 0.03 eV for the lone La on C1, and the results above are for that form. A lower form may still have been missed. Zero-point motion and the entropy of vibrations are left out."]}, "run_times": {"this_property": ["Choice of a supercell: 2 s on 16 vCPUs (AMD EPYC).", "r²SCAN single point, 13 runs: from 8 s (16 atoms, 750 k-points) to 8.7 min (96 atoms, 5×5×5 k-mesh) on 16 vCPUs, summing to 38 min.", "r²SCAN relaxation in a fixed cell, 13 runs (96 atoms, 3×3×3 k-mesh): from 47 s (4 steps) to 4.7 min (11 steps) on 16 vCPUs, summing to 35 min.", "Together these used 19 vCPU-hours.", "Its runs, timed or not, include those on the perfect crystal, but not any shared ones behind its elements' energies and its competing phases."]}}